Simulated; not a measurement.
{"formula": "Cu2InBS4", "space_group": "I-4", "property": "shifts of the vibrations at Γ with pressure", "method": {"name": "harmonic modes at Γ, from force constants by perturbation theory in r²SCAN, in cells with 2% less and more volume, with the shape and atoms relaxed", "program": "The DFT code, with our own scripts for the modes and their slopes", "known_error": "In our tests on 14 insulators without moments, half of 62 measured slopes, all under 10 cm⁻¹ per GPa, were met within 0.4, and nine in ten within 1.1."}, "notes": ["A Grüneisen parameter is −d ln ν/d ln V, and a slope is that times the frequency over the bulk modulus, both at zero pressure and 0 K.", "In our tests, two codes' Grüneisen parameters differed by up to 0.15 for lines above 170 cm⁻¹, and mostly by up to 0.4 for those from 90 to 150, and none under 90 was compared. For a line near 90 cm⁻¹ that pressure softens fast, they were −5.9 and −4.4.", "Polar modes are taken at their transverse frequencies.", "The remaining notes are on the crystal's structure and ground state.", "r²SCAN puts Cu's and Ag's filled d levels too high, so such a compound's gap is typically 0.6 to 1.1 eV too narrow, and can close."], "structure": {"cell": {"a": 5.22, "c": 10.256}, "sites": [["Cu", "2a", 0, 0, 0], ["Cu", "2c", 0, 0.5, 0.25], ["In", "2b", 0, 0, 0.5], ["B", "2d", 0, 0.5, 0.75], ["S", "8g", 0.2027, 0.2654, 0.8564]], "relaxed_in": "r²SCAN", "starting_structure": "a calculated one, made by putting other elements into a structure from the Materials Project or the Crystallography Open Database and relaxing it with the learned potential PET-OMat"}, "values": {"highest_mode_slope_cm-1_per_GPa": 8.4, "highest_mode_gruneisen_parameter": 1.33, "least_gruneisen_parameter_of_modes_from_50_cm-1": 0.4, "modes": [{"frequency_cm-1": 76, "symmetry": "E", "allowed_in": "Raman and infrared", "gruneisen_parameter": 0.4, "slope_cm-1_per_GPa": 0.4, "kinetic_energy_and_motion": "Cu 67%, In 19%"}, {"frequency_cm-1": 102, "symmetry": "B", "allowed_in": "Raman and infrared", "gruneisen_parameter": 1.3, "slope_cm-1_per_GPa": 1.5, "kinetic_energy_and_motion": "Cu 52%, In 41%"}, {"frequency_cm-1": 108, "symmetry": "B", "allowed_in": "Raman and infrared", "gruneisen_parameter": 1.9, "slope_cm-1_per_GPa": 2.3, "kinetic_energy_and_motion": "Cu 85%"}, {"frequency_cm-1": 118, "symmetry": "E", "allowed_in": "Raman and infrared", "gruneisen_parameter": 1.4, "slope_cm-1_per_GPa": 1.8, "kinetic_energy_and_motion": "Cu 62%, In 31%"}, {"frequency_cm-1": 189, "symmetry": "E", "allowed_in": "Raman and infrared", "gruneisen_parameter": 2.71, "slope_cm-1_per_GPa": 5.5, "kinetic_energy_and_motion": "S 58%, Cu 28%; stretches Cu–S"}, {"frequency_cm-1": 236, "symmetry": "B", "allowed_in": "Raman and infrared", "gruneisen_parameter": 2.32, "slope_cm-1_per_GPa": 6.0, "kinetic_energy_and_motion": "S 56%, Cu 25%; shifts BS₄ groups"}, {"frequency_cm-1": 285, "symmetry": "E", "allowed_in": "Raman and infrared", "gruneisen_parameter": 1.85, "slope_cm-1_per_GPa": 5.7, "kinetic_energy_and_motion": "S 86%; turns BS₄ groups"}, {"frequency_cm-1": 305, "symmetry": "A", "allowed_in": "Raman", "gruneisen_parameter": 1.52, "slope_cm-1_per_GPa": 5.0, "kinetic_energy_and_motion": "S 100%; stretches Cu–S"}, {"frequency_cm-1": 311, "symmetry": "B", "allowed_in": "Raman and infrared", "gruneisen_parameter": 1.01, "slope_cm-1_per_GPa": 3.4, "kinetic_energy_and_motion": "S 94%; bends BS₄ groups"}, {"frequency_cm-1": 325, "symmetry": "A", "allowed_in": "Raman", "gruneisen_parameter": 1.33, "slope_cm-1_per_GPa": 4.7, "kinetic_energy_and_motion": "S 100%"}, {"frequency_cm-1": 356, "symmetry": "E", "allowed_in": "Raman and infrared", "gruneisen_parameter": 1.05, "slope_cm-1_per_GPa": 4.0, "kinetic_energy_and_motion": "S 91%; bends BS₄ groups"}, {"frequency_cm-1": 385, "symmetry": "B", "allowed_in": "Raman and infrared", "gruneisen_parameter": 1.31, "slope_cm-1_per_GPa": 5.5, "kinetic_energy_and_motion": "S 91%; bends BS₄ groups"}, {"frequency_cm-1": 393, "symmetry": "A", "allowed_in": "Raman", "gruneisen_parameter": 1.2, "slope_cm-1_per_GPa": 5.1, "kinetic_energy_and_motion": "S 100%; stretches B–S symmetrically"}, {"frequency_cm-1": 582, "symmetry": "B", "allowed_in": "Raman and infrared", "gruneisen_parameter": 1.3, "slope_cm-1_per_GPa": 8.2, "kinetic_energy_and_motion": "B 88%; stretches B–S antisymmetrically"}, {"frequency_cm-1": 583, "symmetry": "E", "allowed_in": "Raman and infrared", "gruneisen_parameter": 1.33, "slope_cm-1_per_GPa": 8.4, "kinetic_energy_and_motion": "B 88%; stretches B–S antisymmetrically"}], "bulk_modulus_GPa": 92, "percent_change_of_axes_for_1_percent_of_volume": {"a": 0.37, "c": 0.26}}, "ground_state": {"method": "r²SCAN", "program": "dft", "energy_above_hull_meV_per_atom": 27, "magnetic_order": "none"}, "notes_on_the_results": {"notes": ["A separate calculation of its harmonic spectrum, by frozen waves, found no imaginary mode at its own wavevectors."]}, "run_times": {"this_property": ["r²SCAN relaxation in a fixed cell, 5 runs (8 atoms, 245 k-points): from 4 s (1 step) to 5 s (2 steps) on 16 vCPUs (AMD EPYC), summing to 24 s.", "r²SCAN DFPT Γ-point phonons with their ground state, 3 runs (8 atoms, 5×5×5 k-mesh): 16 to 18 s each on 16 vCPUs (AMD EPYC), summing to 52 s.", "Together these used 20 vCPU-minutes."]}}